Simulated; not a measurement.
{"formula": "Ba2GeTe2Se2", "space_group": "P2_1/m", "property": "point defect", "of": {"defect": "K on Ba's site", "site": ["Ba", "2e", 0.2292, 0.25, 0.5568]}, "method": {"name": "DD-RSH-CAM supercell at one k-point, with the atoms held where r²SCAN+rVV10 left them after a search in PBEsol, and corrected for its size", "program": "VASP 6.6.1, with our DFT code for the band gap and the permittivities, and pydefect 0.10.1 for the correction", "known_error": "Four deep acceptors' levels were 0.4 to 1.2 eV deeper than measured."}, "notes": ["The remaining notes are on the crystal's structure and ground state.", "Without spin–orbit coupling, a narrow gap in r²SCAN+rVV10 of a compound of Sb, Te, Hg or Tl can be too wide as well as too narrow.", "With spin–orbit coupling a gap in r²SCAN+rVV10 is usually too narrow, so it needn't be nearer the real one than the gap without."], "caution": "Some of these results are doubtful; see the notes after them.", "values": {"stable_charges": null, "transition_levels": null}, "structure": {"cell": {"a": 7.429, "b": 7.211, "c": 9.296, "beta": 108.36}, "sites": [["Ba", "2e", 0.219, 0.25, 0.0546], ["Ba", "2e", 0.2292, 0.25, 0.5568], ["Ge", "2e", 0.7856, 0.25, 0.1989], ["Te", "2e", 0.6062, 0.25, 0.3955], ["Te", "2e", 0.6144, 0.25, 0.9112], ["Se", "4f", 0.0039, 0.0041, 0.7458]], "relaxed_in": "r²SCAN+rVV10", "starting_structure": "a calculated one from the Materials Project"}, "ground_state": {"method": "r²SCAN+rVV10", "program": "our DFT code", "energy_above_hull_meV_per_atom": 0, "magnetic_order": "none"}, "notes_on_the_results": {"notes": ["Charges from +1 to −1 were calculated, in a supercell of 56 atoms whose images lie 12.3 Å apart. There, at one mean-value k-point, away from Γ, VASP relaxed nine defect structures with PBEsol, and then, with r²SCAN+rVV10, the best at each charge that the defect held. A relaxation stops, often at its first step in the second functional, once it is predicted to gain under 4 meV more in the first or 8 meV in the second, and that gain is counted. One that runs out of steps may have up to 50 meV left. The size correction (after Kumagai and Oba) uses a static permittivity of 11.3 to 14.1 by axis. Of two sites it is on the one that is lowest at a charge of −1, by 0.14 eV in PBEsol. Its other charges were started only there, and on another site its levels may differ.", "VASP then ran DD-RSH-CAM on two of the defect's structures and on the perfect cell, with the atoms held. Those are the states that were stable in r²SCAN or might become so, and the hybrid hasn't tested any other charge. The valence-band top is the perfect cell's highest level, moved by r²SCAN's step from its k-point to the true top, and the gap of 1.9 eV is DD-RSH-CAM's by our DFT code. These values leave out spin–orbit coupling, which narrows the ground state's gap by 0.11 eV. DD-RSH-CAM's share of exact exchange falls from 100% at short range to 16% at long range, which is the inverse of the crystal's electronic permittivity, and is half way between at 0.4 Å.", "Its levels in DD-RSH-CAM aren't settled, since at a charge of 0 a carrier has a wide orbital, which in so small a cell gains up to 0.2 eV too much by exchange with itself.", "Counting from the valence-band top, the study from r²SCAN+rVV10's energies, in HSE06's gap of 1.6 eV, has (0/−1) not settled.", "These further numbers aren't settled. By DD-RSH-CAM's own states, at 0 and −1, (0/−1) lies 0.24 eV above the valence-band top. The energy of a hole in a wide orbital depends on the cell. At its one k-point, the perfect crystal's highest filled level lies 0.21 eV below the valence-band top, and the hole gains up to 0.23 eV by exchange with itself."]}, "run_times": {"this_property": ["Our DFT code, r²SCAN DFPT permittivity and Born charges with their ground state (14 atoms, 60 k-points, further k-points of its own for the field's response): 3.7 min on 16 vCPUs (AMD EPYC).", "Our DFT code, RPA@r²SCAN dielectric matrix at one q-point with its ground state (14 atoms, 2 k-points, 1,972 empty bands, 150 eV screening cutoff): 1.8 min on 16 vCPUs (AMD EPYC).", "Our DFT code, DD-RSH-CAM single point (14 atoms, 36 k-points): 2.9 min on 32 vCPUs (AMD EPYC).", "Our DFT code, DD-RSH-CAM's screened stand-in single point with band energies (14 atoms, 36 k-points, bands at 3 k-points): 3.7 min on 32 vCPUs (AMD EPYC).", "Our DFT code, r²SCAN single point (14 atoms, 24 k-points): 16 s on 4 vCPUs (AMD EPYC).", "Our DFT code, r²SCAN single point (14 atoms, 90 k-points): 15 s on 16 vCPUs (AMD EPYC).", "Our DFT code, r²SCAN single point with band energies (14 atoms, 24 k-points, bands at 75 k-points): 16 s on 16 vCPUs (AMD EPYC).", "Our DFT code, r²SCAN single point with band energies (14 atoms, 24 k-points, bands at 22 k-points): 26 s on 4 vCPUs (AMD EPYC).", "Our DFT code, HSE06 single point with band energies (14 atoms, 36 k-points, bands at 3 k-points): 3.2 min on 32 vCPUs (AMD EPYC).", "Our DFT code, r²SCAN single point with band energies (14 atoms, 40 k-points, bands at 4 k-points): 19 s on 4 vCPUs (AMD EPYC).", "Our DFT code, r²SCAN DFPT Γ-point phonons, permittivity and Born charges with their ground state (14 atoms, 60 k-points, further k-points of its own for the field's response): 3.7 min on 16 vCPUs (AMD EPYC).", "pydefect, finite-size charge corrections, 19 runs: 2 to 3 s each on 4 vCPUs, summing to 45 s.", "Its runs, timed or not, include those on the perfect crystal, and the semilocal search for the defect's structures."]}}